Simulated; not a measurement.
{"material": "amorphous Hf₅₃W₂₈Ge₁₂Ti₇ oxide", "nominal_atomic_percent": {"Ge": 3.66, "Hf": 16.16, "O": 69.51, "Ti": 2.13, "W": 8.54}, "how_its_cells_were_made": "The learned potential PET-MAD-S 1.6 cooled 6 melts of about 100 atoms (starting temperature 4300 to 4500 K) at 95 to 99 K/ps, with its pressure corrected to DFT's, to 45% of their starting temperature, and then to 300 K in a few ps. VASP, in r²SCAN+rVV10 without spin, then relaxed each glass's atoms and volume at 0 K. Springs kept the hot anions from pairing. So fast a quench leaves more disorder than a real glass has, and the composition may really crystallise or unmix.", "cells": 6, "density": {"method": "The volume that VASP's r²SCAN+rVV10 gave after the learned potential's quench.", "known_error": "It was 4% from the measured density (root mean square) in 45 oxide glasses and dense films.", "caution": "Some of these results are doubtful; see the notes after them.", "g_per_cm3": 6.94, "notes_on_the_results": {"caution": ["In cell 4, 7.1% of the volume lies over 2.2 Å from any atom, where another cell of this glass has 0%. Such holes can put the density, the conductivity and the dielectric constants far under a dense film's."]}}, "thermal_conductivity": {"method": "Calculated by the harmonic theory of Allen and Feldman, in r²SCAN+rVV10 without spin, by our plane-wave PAW DFT code. That relaxed each cell's atoms again at its volume, to 0.003 eV/Å, and found its force constants by perturbation theory, at 500 eV and Γ. They were interpolated to 4×4×4 wavevectors, with the long-ranged forces of the Born charges. A mode's diffusivity sums its couplings to the others by the heat flux, and we gave that sum's delta function a Gaussian's standard deviation of 1.1 to 1.2 meV, which is four spacings of the lower half of the modes. The modes have Bose–Einstein statistics, and the structure is frozen at every temperature. Anharmonicity, the long free paths of sound waves, any electrons' heat and a film's interfaces are left out.", "known_error": "It usually reads low, and it failed its check on films. For about 55 bulk oxide glasses at room temperature, it gave a median 0.8 of the measured value, and 0.65 to 1.1 for eight in ten. About a quarter of those were measured as diffusivities, which we multiplied by our own heat capacities. For 19 oxide and nitride films the median was 0.8 too, but that range was 0.5 to 1.6, and it predicted the changes between one laboratory's films no better than assuming none. In–Zn and In–Ga–Zn oxides read 0.45 to 0.75, and no oxide of Hf or Zr could be checked. Other temperatures are nearly unchecked, and the cold values can be much lower still, as Si₃N₄'s was at 100 K.", "numerical_tests": "In tests on three to fourteen oxide cells each, other k-points, a higher cutoff or HSE06 moved the value at 300 K by under 2%. Twice the atoms moved Al₂O₃'s by 2%, and SiO₂'s by −1 ± 8%. VASP's force constants, with our own sum, agreed within 3% in two cells.", "cautions": ["Some of these results are doubtful; see the notes after them."], "at_300_k_w_per_m_k": 0.602, "its_standard_error_over_the_cells": 0.03, "by_cell_at_300_k_w_per_m_k": {"1": 0.693, "2": 0.708, "3": 0.587, "4": 0.505, "5": 0.582, "6": 0.535}, "thermal_diffusivity_at_300_k_mm2_per_s": 0.279, "by_temperature_w_per_m_k": {"100 K": 0.314, "150 K": 0.42, "200 K": 0.498, "250 K": 0.557, "300 K": 0.602, "400 K": 0.66, "500 K": 0.695, "600 K": 0.716}, "notes_on_the_results": {"cautions": ["In cell 6, some interpolated modes away from Γ are imaginary, and are left out."]}}, "minimum_thermal_conductivity": {"method": "Cahill and Pohl's formula, for comparison, with the speeds of sound from Voigt's averages of VASP's r²SCAN+rVV10 elastic constants. For those a learned potential proposed how the ions follow a strain.", "known_error": "For about 75 oxides and nitrides, the value at 300 K was a median 1.0 times the measured one, and 0.7 to 1.6 for eight in ten. Such cells' Young's moduli average about a fifth under the measured ones, so the speeds are probably a tenth low.", "longitudinal_and_transverse_speeds_km_per_s": [3.84, 2.15], "at_300_k_w_per_m_k": 0.73, "at_high_temperature_w_per_m_k": 0.77}, "thermodynamics": {"method": "Our harmonic sums over the same r²SCAN+rVV10 modes of our DFT code, at constant volume.", "known_error": "They weren't checked against measurements. They leave out anharmonicity, expansion, the glass transition and the configurational entropy.", "heat_capacity_j_per_g_k": {"100 K": 0.135, "150 K": 0.197, "200 K": 0.245, "250 K": 0.282, "300 K": 0.309, "400 K": 0.347, "500 K": 0.369, "600 K": 0.383}, "vibrational_entropy_at_300_k_j_per_k_and_mole_of_atoms": 20.3, "zero_point_energy_mev_per_atom": 72.3}, "vibrations": {"method": "Our sums over the same harmonic r²SCAN+rVV10 modes and Allen–Feldman diffusivities of our DFT code, with the cells pooled. A participation ratio is 1 where all atoms share a mode's energy equally.", "known_error": "They weren't checked against measurements. In four cells of various glasses, VASP's wavenumbers agreed within about 5 cm⁻¹ (root mean square). So small a cell describes the lowest band poorly, and overstates a localised mode's participation ratio.", "columns": ["per cent of the modes", "their mean diffusivity in mm²/s", "per cent of the conductivity at 300 K", "their mean participation ratio at Γ", "per cent of the infrared intensity at Γ, by the Born charges of every cell"], "by_wavenumber_per_cm": {"0 to 100": [11.0, 0.462, 24.6, 0.23, 0.8], "100 to 200": [18.2, 0.295, 25.1, 0.33, 4.3], "200 to 300": [15.5, 0.244, 16.4, 0.36, 10.1], "300 to 400": [13.7, 0.23, 12.2, 0.34, 16.1], "400 to 500": [12.0, 0.196, 8.0, 0.26, 14.9], "500 to 600": [8.0, 0.214, 4.8, 0.19, 15.4], "600 to 700": [6.0, 0.254, 3.5, 0.18, 12.2], "700 to 800": [6.1, 0.253, 2.8, 0.2, 13.9], "800 to 900": [5.1, 0.286, 2.1, 0.18, 8.6], "900 to 1000": [3.5, 0.126, 0.5, 0.09, 3.2], "1000 to 1100": [0.9, 0.008, 0.0, 0.03, 0.4]}}, "dielectric_response": {"method": "Perturbation theory in r²SCAN+rVV10 by our DFT code, on a shifted 2×2×2 mesh, with the ions' part from the harmonic modes at Γ. One soft mode can dominate that part in a cell, so these are medians over every cell.", "known_error": "These weren't themselves checked against measurements. In 356 oxide cells both constants were a median 2% above those of a method in VASP, whose static constant erred by about 25% against measured oxides. That one was 1.6 to 1.8 times too high for five of nine films with much La or Zr, and only 0.4 to 0.6 of the four highest measured constants, those of Nb₂O₅, SrTa₂O₆, LaLuO₃ and a bismuth borate.", "electronic_dielectric_constant": 3.84, "static_dielectric_constant": 15.5, "mean_born_charges_e": {"Ge": 3.76, "Hf": 5.06, "O": -2.2, "Ti": 4.51, "W": 5.62}}, "run_times": ["r²SCAN+rVV10 relaxation, perturbation theory with a field and Allen–Feldman sums in our DFT code, 6 runs (98 to 102 atoms): 814 to 2,410 s each on 16 vCPUs (AMD EPYC)."]}